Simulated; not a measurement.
{"formula": "Ca3Cr2Si4O14", "space_group": "C2/c", "property": "band gap and magnetic moments under pressure", "method": {"name": "r²SCAN+U (U = 1 eV on Cr), from cells of slightly less and more volume with the shape and atoms relaxed, at 0 K", "program": "dft", "known_error": "In our tests of r²SCAN on nine mostly stiff crystals without moments, the gap's dE/d ln V was on average 1.0 eV from the measured one and its dE/dP 7 meV per GPa, though a soft crystal's error per GPa can be many times that, and those tests say nothing of a magnet's slopes."}, "notes": ["The remaining notes are on the crystal's structure and ground state.", "In our tests on oxides, the gap in r²SCAN with a U missed measured ones by 0.5 eV on average, and was about as often too wide as too narrow.", "r²SCAN+U can choose the wrong magnetic order, or give one to a crystal that really has none."], "structure": {"cell": {"a": 16.971, "b": 7.579, "c": 10.002, "beta": 124.21}, "sites": [["Ca", "4e", 0, 0.3356, 0.25], ["Ca", "8f", 0.2015, 0.0309, 0.4628], ["Cr", "4a", 0, 0, 0], ["Cr", "4e", 0, 0.7953, 0.25], ["Si", "8f", 0.1278, 0.3357, 0.6526], ["Si", "8f", 0.1718, 0.2934, 0.149], ["O", "8f", 0.0574, 0.4064, 0.6984], ["O", "8f", 0.0718, 0.0285, 0.7285], ["O", "8f", 0.0856, 0.1959, 0.5049], ["O", "8f", 0.0915, 0.1732, -0.0003], ["O", "8f", 0.1638, 0.4989, 0.0882], ["O", "8f", 0.1805, 0.288, 0.3161], ["O", "8f", 0.2278, 0.2755, 0.8259]], "relaxed_in": "r²SCAN+U (U = 1 eV on Cr)", "starting_structure": "a calculated one from the Materials Project"}, "values": {"gap_slope_with_pressure_meV_per_GPa": 31.7, "gap_slope_with_log_volume_eV": -3.44, "least_direct_gap_slope_with_log_volume_eV": -3.48, "log_moment_slope_with_log_volume": 0.09, "hydrostatic_bulk_modulus_GPa": 109}, "ground_state": {"method": "r²SCAN+U", "program": "dft", "energy_above_hull_meV_per_atom": 57, "band_gap_eV": 2.82, "magnetic_order": "ferrimagnetic"}, "notes_on_the_results": {"notes": ["With 2% less and more volume (steps of 0.02 in ln V), and the shape and atoms relaxed, in the same magnetic order, the pressure changes by +2.30 and −2.05 GPa, which is a bulk modulus of 109 GPa. Each 1% of volume changes a by 0.49%, b by 0.33% and c by 0.37%, and the angles too.", "The r²SCAN+U gap changes by +68 meV when squeezed and by −70 meV when stretched, so dE/d ln V is −3.44 eV and dE/dP is 31.7 meV per GPa.", "The least direct gap changes by +69 meV when squeezed and by −70 meV when stretched, so its dE/d ln V is −3.48 eV and its dE/dP is 32.0 meV per GPa.", "The integral of the spin density's size, which is 0.27 μB per atom, changes by −0.18% when squeezed and by +0.17% when stretched, so d ln m/d ln V is 0.09.", "The remaining notes are on the crystal's structure and ground state.", "Its opposed Cr moments are equal, as in an antiferromagnet, and it counts as ferrimagnetic only because no symmetry relates their sites."]}, "run_times": {"this_property": ["r²SCAN+U relaxation in a fixed cell, 7 runs (46 atoms, 72 k-points, spin-polarised): from 55 s to 3.0 min (both of those: 5 steps) on 16 vCPUs, summing to 12 min.", "r²SCAN+U single point with band energies, 3 runs (46 atoms, 72 k-points, bands at 29 k-points, spin-polarised): 50 to 64 s each on 16 vCPUs (Intel Xeon), summing to 3.0 min.", "Together these used 4.0 vCPU-hours."]}}